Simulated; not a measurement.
{"formula": "Ba2CaNbO6", "space_group": "Fm-3m", "property": "magnetocrystalline anisotropy and orbital moments", "method": {"name": "r²SCAN with spin–orbit coupling, by second variation with a local stand-in for r²SCAN's exchange–correlation kernel in the spins' response", "program": "dft", "known_error": "On 20 ferromagnetic metals in our tests, given their measured structures and orders, it had the measured easy direction for 15 and the anisotropy constant within a factor of two for 10, but another order can reverse its sign."}, "notes": ["These values belong to the calculated collinear order, which may well not be the real one, and another order would have others.", "The finest k-mesh has 216 points, with 93 empty bands and a smearing of 0.1 eV.", "By its cubic symmetry the crystal has no anisotropy of second order.", "The remaining notes are on the crystal's structure and ground state.", "r²SCAN can give a metal moments that are too large, or that the real one lacks, and can choose the wrong order."], "caution": "The crystal's structure or ground state is in some doubt; see the notes after the results.", "values": {"anisotropy_constant_MJ_per_m3": null}, "structure": {"cell": {"a": 8.511}, "sites": [["Ba", "8c", 0.25, 0.25, 0.25], ["Ca", "4a", 0, 0, 0], ["Nb", "4b", 0.5, 0.5, 0.5], ["O", "24e", 0.267, 0, 0]], "relaxed_in": "r²SCAN", "starting_structure": "a calculated one from the Materials Project"}, "ground_state": {"method": "r²SCAN", "program": "dft", "energy_above_hull_meV_per_atom": 90, "magnetic_order": "ferromagnetic"}, "notes_on_the_results": {"notes": ["None of the figures below is given as a value, since it is an oxide or a halide that comes out as a metal, which is often false and then spoils the anisotropy.", "Spin–orbit coupling is added to the collinear state by second variation. In r²SCAN the spin moments within atomic spheres are Nb −0.04, O 0.17 μB. The net spin moment gives μ₀M = 0.08 T.", "Orbital moments within atomic spheres, in second variation, with the spins along a, and positive where parallel to the atom's spin: O 0.002 μB.", "The remaining notes are on the crystal's structure and ground state.", "The crystal's carriers and moments are those of holes in its anions' p bands. A functional without exact exchange spreads such holes too far, and so can a hybrid on the same symmetric structure. A real crystal would probably trap them, on single anions or in bonds between two, and not be a magnetic metal."]}, "run_times": {"this_property": ["r²SCAN single point with force-theorem magnetic anisotropy (10 atoms, 6×6×6 k-mesh, spin-polarised): 36 s on 4 vCPUs (Intel Xeon)."]}}